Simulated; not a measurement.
{"formula": "PtGe", "space_group": "Pnma", "property": "core-level shift in X-ray photoemission", "of": {"line": "Ge 3d", "reference": "germanium, in space group 227"}, "method": {"name": "r²SCAN without spin–orbit coupling, with a core electron lifted to the Fermi level on one atom in a supercell of 32 atoms, and the valence electrons relaxed (ΔSCF). Our own script subtracts the reference crystal's result", "program": "VASP 6.6.1, with our DFT code and pydefect 0.10.1 for a charged supercell's images", "known_error": "In our tests on 43 lines of metals it missed the measured shifts by 0.3 eV on average, and Pd's and Pt's in intermetallics were about 0.6 too high."}, "notes": ["The reference is counted from its valence band's top, so the shift is higher than it would be from its Fermi level, by up to its gap. The reference's hole is corrected for its periodic images, and that is subtracted with it.", "A positive shift is a higher binding energy than the reference's. The initial-state part is from the level's depth in the ground state, and the screening part is positive where the hole is screened less well than in the reference. Satellites, vibrations and surfaces are left out.", "The level's depth is from the crystal's own cell, and the screening part from two runs of the supercell with the same settings, with the hole and without. There the hole's atom is a species of its own, and the others may have softer PAW files.", "The reference was calculated at its measured structure."], "values": {"binding_energy_from_the_fermi_level_eV": 29.62, "binding_energy_shift_eV": 0.26, "initial_state_part_eV": 0.63, "screening_part_eV": -0.37, "counted_from": "the Fermi level", "reference_counted_from": "the valence band's top"}, "structure": {"cell": {"a": 5.777, "b": 3.712, "c": 6.125}, "sites": [["Pt", "4c", 0.003, 0.25, 0.1935], ["Ge", "4c", 0.3131, 0.25, 0.9129]], "relaxed_in": "r²SCAN", "starting_structure": "a measured one from the Crystallography Open Database"}, "ground_state": {"method": "r²SCAN", "program": "our DFT code", "energy_above_hull_meV_per_atom": 0, "magnetic_order": "none"}, "run_times": {"this_property": ["Our DFT code, r²SCAN DFPT permittivity and Born charges with their ground state (2 atoms, 9×9×9 k-mesh, 9×9×9 k-mesh for the density and further k-points of its own for the field's response): 6 s on 4 vCPUs (AMD EPYC).", "pydefect, image-charge correction: 3 s on 4 vCPUs (AMD EPYC).", "Its runs, timed or not, include those on its reference."]}}